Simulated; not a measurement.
{"formula": "Hf2CrSi2", "space_group": "C2/m", "property": "altermagnetism and spin splitting", "method": {"name": "r²SCAN", "program": "dft", "known_error": "Its classing of a given order agreed with a second analysis for all 137 antiferromagnets in our tests, so it is as sure as the calculated order and structure."}, "notes": ["In the calculated order, spins are opposed in all of the Cr–Cr pairs at 2.99 Å and in none at 3.87 Å. The real crystal's pattern can be another.", "The values leave out spin–orbit coupling.", "The remaining notes are on the crystal's structure and ground state.", "r²SCAN puts the magnetic metals Cr, Fe and Co too low in energy beside many of their compounds, so one that has been made can seem unstable, most of all where that element is among its competing phases.", "r²SCAN can give a metal moments that are too large, or that the real one lacks, and can choose the wrong order."], "structure": {"cell": {"a": 10.159, "b": 3.872, "c": 9.459, "beta": 118.01}, "sites": [["Hf", "4i", 0.0109, 0, 0.1803], ["Hf", "4i", 0.1912, 0, 0.6066], ["Cr", "4i", 0.2788, 0, 0.1319], ["Si", "4i", 0.3678, 0, 0.9346], ["Si", "4i", 0.4824, 0, 0.617]], "relaxed_in": "r²SCAN", "starting_structure": "a calculated one from the Alexandria database"}, "values": {"is_altermagnet": false, "largest_spin_moment_within_a_sphere_μB": 2.34}, "ground_state": {"method": "r²SCAN", "program": "dft", "energy_above_hull_meV_per_atom": 50, "magnetic_order": "antiferromagnetic"}, "notes_on_the_results": {"notes": ["It isn't an altermagnet, since an inversion takes one spin's atoms to the other's, which makes the two spins' bands the same at every k-point. None of the orders that were searched is one."]}}